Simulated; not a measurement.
{"formula": "MnPtIrO6", "space_group": "P-31c", "property": "band gap", "method": {"name": "HSE06, without phonons or spin–orbit coupling", "program": "dft", "known_error": "In our tests HSE06 and r²SCAN disagreed on which magnets are half-metals, as on Co₂MnSi and Co₂FeSi, and we have no test of one spin's gap against measurement."}, "notes": ["HSE06 exaggerates a metal's splitting of the spins, and can make a half-metal of one that really has no such gap, or no moments.", "The calculation keeps the crystal's symmetry, so it could miss a gap that needs orbitals or charges to order, or atoms to pair.", "Spin–orbit coupling, which is left out, can open a gap in a partly filled 4d or 5d shell.", "An atomic sphere holds only a third to three quarters of a 4d or 5d ion's spin.", "The remaining notes are on the crystal's structure and ground state.", "The magnetic orders were compared without spin–orbit coupling, which is strong on Ir, and can change which is lowest.", "r²SCAN+U can choose the wrong magnetic order, or give one to a crystal that really has none."], "caution": "The crystal's structure or ground state is in some doubt; see the notes after the results.", "values": {"band_gap_eV": 0.0, "gap_of_one_spin_eV": 3.84, "sizes_of_the_largest_moments_within_atomic_spheres_μB": {"Mn": 4.01, "Ir": 1.0, "O": 0.17}}, "structure": {"cell": {"a": 5.12, "c": 8.762}, "sites": [["Mn", "2b", 0, 0, 0], ["Pt", "2c", "1/3", "2/3", 0.25], ["Ir", "2d", "2/3", "1/3", 0.25], ["O", "12i", 0.0072, 0.3537, 0.629]], "relaxed_in": "r²SCAN+U (U = 1.7 eV on Mn)", "starting_structure": "a calculated one from the Alexandria database"}, "ground_state": {"method": "r²SCAN+U", "program": "dft", "energy_above_hull_meV_per_atom": 127, "band_gap_eV": 0.0, "band_gap_with_spin_orbit_eV": 0.0, "magnetic_order": "ferrimagnetic"}, "notes_on_the_results": {"notes": ["The bands touch, cross or nearly do, so any gap is under 0.05 eV.", "The band edges aren't followed once the gap has closed, so how far the bands overlap or have crossed is unknown.", "It is a half-metal in HSE06: the minority spin has a gap of 3.84 eV, with the Fermi level about 1.0 eV above the gap's lower edge.", "In r²SCAN+U it is a half-metal too.", "The remaining notes are on the crystal's structure and ground state.", "The crystal comes out as a metal with its U, which suits insulators: a U favours moments, and an order of charges or orbitals that would open a gap can be missed."]}, "run_times": {"this_property": ["HSE06 single point with band energies, 2 runs (18 atoms, 75 k-points, bands at 16 k-points, spin-polarised): 2.7 min each on 16 vCPUs (Intel Xeon).", "PBEsol+U single point, 5 runs (18 atoms, 18 k-points, spin-polarised): 10 to 22 s each on 4 vCPUs (Intel Xeon), summing to 79 s.", "PBEsol+U search for the lowest filling of the orbitals (18 atoms, 18 k-points, spin-polarised, light settings): 22 s on 4 vCPUs (Intel Xeon).", "Together these used 93 vCPU-minutes."]}}